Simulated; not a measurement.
{"formula": "Sr2LuIrO6", "space_group": "P2_1/c", "property": "dielectric response", "method": {"name": "PBEsol+U (U = 2.5 eV on Ir) perturbation theory, at 0 K", "program": "dft", "known_error": "In our tests of PBEsol on magnetic insulators, nearly all with a U, the electronic permittivity was typically 17% above the measured one (17 crystals, whose mean errors ran from 5 to 40%), and the static one typically 15% off, mostly too high, and at worst by about 43% (19, many measured at room temperature), but no tested crystal had a moment on a 4d or 5d metal."}, "notes": ["HSE06, or a U, can also open a gap in a crystal that is really a metal, and an insulator's response then doesn't apply to it.", "The remaining notes are on the crystal's structure and ground state.", "Without a U, r²SCAN can turn an insulating oxide or halide with moments into a metal.", "The magnetic orders were compared without spin–orbit coupling, which is strong on Ir, and can change which is lowest.", "r²SCAN can give a metal moments that are too large, or that the real one lacks, and can choose the wrong order."], "caution": "Some of these results are doubtful; see the notes after them.", "structure": {"cell": {"a": 5.744, "b": 5.744, "c": 9.919, "beta": 125.1}, "sites": [["Sr", "4e", 0.2566, 0.0278, 0.7511], ["Lu", "2a", 0, 0, 0], ["Ir", "2d", 0.5, 0, 0.5], ["O", "4e", 0.1993, 0.0107, 0.2626], ["O", "4e", 0.2641, 0.7068, 0.0327], ["O", "4e", 0.3287, 0.2301, 0.0338]], "relaxed_in": "r²SCAN", "starting_structure": "a calculated one from the Materials Project"}, "values": {"static_permittivity": null, "electronic_permittivity": null, "ionic_permittivity": null, "refractive_index": null, "principal_refractive_indices": null, "birefringence": null, "reflectance_below_the_gap": null, "electronic_polarisability_Å3_per_formula_unit": null, "static_permittivity_tensor": null, "electronic_permittivity_tensor": null, "born_charges_e": null, "infrared_active_frequencies_cm-1": null, "permittivity_that_each_adds": null, "other_optical_frequencies_cm-1": null, "highest_polar_longitudinal_frequency_cm-1": null}, "ground_state": {"method": "r²SCAN", "program": "dft", "energy_above_hull_meV_per_atom": 0, "magnetic_order": "ferromagnetic"}, "notes_on_the_results": {"notes": ["No permittivity is given. In r²SCAN the gap is under 0.3 eV, so the crystal was relaxed again in PBEsol+U, with a U of 2.5 eV on Ir. These results are for that crystal, and the structure that is given is the one from which it began. The new cell is 1.3% smaller. In PBEsol+U the crystal has no gap, so it screens a steady field completely.", "The crystal has no gap in r²SCAN, and a separate run found one of 0.81 eV in HSE06. That gap is without spin–orbit coupling, which could narrow or close it.", "The remaining notes are on the crystal's structure and ground state.", "The gap depends on the magnetic order: on the k-points of the final runs in r²SCAN, an order with opposed spins at +18.1 meV per Ir has a gap of about 0.3 eV, where the given order has none.", "By the formula's charges, its Ir has four 5d electrons, and in an octahedron spin–orbit coupling usually leaves such an ion with no moment (J = 0). So the real crystal may well have no moments on Ir, and no order of them. In our tests K₂OsBr₆ and Ba₂YIrO₆ kept their moments even with the coupling, though both are really non-magnetic (Warzanowski et al., doi:10.1103/PhysRevB.108.125120, 2023; and Hammerath et al., arXiv:1707.06027, 2017)."]}, "run_times": {"this_property": ["PBEsol+U single point, 12 runs (20 atoms, spin-polarised): from 7 s (24 k-points, light settings) to 68 s (36 k-points) on 4 vCPUs, summing to 6.8 min.", "PBEsol+U single point (20 atoms, 350 k-points, spin-polarised): 33 s on 16 vCPUs (AMD EPYC).", "PBEsol+U search for the lowest filling of the orbitals, 2 runs (20 atoms, spin-polarised, light settings): 31 s (12 k-points) and 83 s (8 k-points) on 4 vCPUs.", "PBEsol+U relaxation (20 atoms, 150 k-points, spin-polarised, 7 steps): 30 s on 16 vCPUs (AMD EPYC).", "PBEsol+U single point with band energies, 3 runs (20 atoms, 350 k-points, spin-polarised): from 30 s (bands at 44 k-points) to 44 s (bands at 226 k-points) on 16 vCPUs (AMD EPYC), summing to 1.8 min.", "Together these used 80 vCPU-minutes."]}}